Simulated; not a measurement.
{"formula": "Ca3Ga2Si3O12", "space_group": "Ia-3d", "property": "Bader charges", "method": {"name": "r²SCAN, with Bader's analysis of the density", "program": "our DFT code", "known_error": "In our tests on over 100 crystals, our DFT code's and VASP's mean charges of an element differed by 0.01 e in the median, and by about 0.3 e at most, in perchlorates, where our DFT code's match a calculation with all the electrons."}, "notes": ["A Bader charge is not an oxidation state: in a salt it's usually smaller, and in an alloy it also counts how the atoms share the space.", "Our own script averages the atoms' charges, and gives any maximum of the density on a bond between two like atoms of a non-metal or metalloid to those atoms.", "The remaining notes are on the crystal's structure and ground state.", "The gap in r²SCAN is typically 20 to 30% too narrow, by our tests."], "values": {"mean_charges_e": {"Ca": 1.61, "Ga": 2.07, "Si": 3.3, "O": -1.57}, "mean_basin_volumes_Å3": {"Ca": 10.9, "Ga": 6.8, "Si": 2.9, "O": 13.3}}, "structure": {"cell": {"a": 11.982}, "sites": [["Ca", "24c", 0.125, 0, 0.25], ["Ga", "16a", 0, 0, 0], ["Si", "24d", 0.375, 0, 0.25], ["O", "96h", 0.0388, 0.0477, 0.6542]], "relaxed_in": "r²SCAN", "starting_structure": "a calculated one from the Materials Project"}, "ground_state": {"method": "r²SCAN", "program": "our DFT code", "energy_above_hull_meV_per_atom": 0, "magnetic_order": "none"}, "run_times": {"this_property": ["Our DFT code, r²SCAN single point with Bader charges (80 atoms, 4×4×4 k-mesh): 30 s on 16 vCPUs (AMD EPYC)."]}}